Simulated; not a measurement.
{"material": "amorphous Hf₂Nb₂O₉ on 4H-SiC", "family": "amorphous insulators on GaN and silicon carbide", "design": {"channel": "4H-SiC", "host": "Hf", "guest": "Nb", "share": 0.5, "nitrogen": 0}, "what": "band alignment of amorphous Hf₂Nb₂O₉ on 4H-SiC(0001)", "method": "The line-up is the mean of 10 stacks in r²SCAN, and the insulator's edges are the median of 6 vibrating cells in dielectric-dependent PBE0. All were quenched with the learned potential PET-MAD. The channel's edges are HSE06's, with spin–orbit coupling. The code is our DFT code, but for the channel's lattice and spin–orbit shift and the permittivity, which are VASP's. The interfaces are abrupt, with no interlayer. A stack has a gap if r²SCAN gives it over 0.3 eV at its one k-point. The others are averaged in, and the barriers are unsound if they are the majority. The optical permittivity is from r²SCAN in VASP.", "check_against_measurements": {"summary": "Barriers for holes were compared with 18 photoemission values from three groups, mostly of simple oxides on GaN. A change of insulator within one group's values was 0.63 eV off, against 1.03 eV for predicting no change, but among the metal oxides alone it was hardly better than predicting no change. Barriers for electrons failed the same check (1.6 eV off, no better than no change), and oxynitrides, the interface's own dipole and the other properties are unchecked.", "properties": {"barrier for holes": {"bar": "missed, with an error in a change of 0.63 eV, where 0.5 was allowed and predicting no change gives 1.03", "least_change_taken_as_resolved": "0.65 eV"}}, "failed": {"barrier for electrons": "an error in a change of 1.63 eV, against a bar of 0.50 and 1.60 for predicting no change"}}, "known_limit": "Against 12 measured cases on GaN and SiC, ten of this method's conduction edges were within about 0.8 eV, as often high as low. MgO's was about 3 eV too low, and that of an oxide of Al and Ti 1.5 eV too high. So a change in the barrier for electrons between insulators was no better than predicting none.", "caveats": ["By our own rule, a cell is partly crystallised if its cations' strongest Bragg peak is over half a perfect crystal's. Glassy ones have 0.15 to 0.4 of it, and some lie between.", "The hybrid's gaps of these glasses can miss those of real films by about 2 eV either way. Silica's is 9.9 eV against a measured 8.9 (Afanas'ev and Stesmans, 2000), and MgO's barriers on GaN are 2.3 eV for holes and 0.1 for electrons, against a measured 1.2 and 2.8 (Supardan and colleagues, 2019)."], "against_photoemission": "This very pair wasn't compared. In the check's Al₂Hf₂O₇ on 4H-SiC, the insulator's conduction edge over the channel's valence edge is 0.24 eV below one group's measured value, and the barrier for holes is 1.01 eV above one group's measured value. In the check's HfO₂ on 4H-SiC, the insulator's conduction edge over the channel's valence edge is 0.23 eV above one group's measured value, and the barrier for holes is 0.57 eV above one group's measured value. This design may miss by another amount.", "percent_of_stacks_with_a_gap": 100.0, "channel_gap_ev": 3.137, "values": {"electron_barrier_ev": 0.1, "hole_barrier_ev": 2.248, "insulator_gap_ev": 5.486}, "standard_errors_of_sampling": {"electron_barrier_ev": 0.111, "hole_barrier_ev": 0.113, "insulator_gap_ev": 0.133}, "partly_crystallised_but_counted_with_the_rest": {"stacks": "1 of 10", "cells_of_the_glass": "0 of 6"}, "definitions": "The barrier for holes is the channel's valence edge less the insulator's, and that for electrons is the insulator's conduction edge less the channel's. By our own rule, the glass's valence edge passes over one filled level for every 20 anions, which in oxides usually puts it 0.2 to 0.7 eV under the highest, and with nitrogen can put it further. Its conduction edge passes over up to as many empty levels that are spread over fewer than ten atoms.", "run_times": ["r²SCAN and HSE06 on the channel's crystal in our DFT code (8 atoms): 8 s on 16 vCPUs (Intel Xeon).", "melt, quench and vibrations of the glass with PET-MAD, 6 runs (104 atoms): 812 to 905 s each on 4 vCPUs (Intel Xeon).", "r²SCAN relaxation of the glass in our DFT code, 6 runs (104 atoms): 256 to 833 s each on 16 vCPUs (AMD EPYC, Intel Xeon).", "levels of the glass in our DFT code, once with HSE06 and twice with dielectric-dependent PBE0, 6 runs (104 atoms): 394 to 778 s each on 16 vCPUs (AMD EPYC, Intel Xeon).", "melt and quench of the insulator on the channel with PET-MAD, 10 runs (271 atoms): 576 to 1,947 s each on 16 vCPUs (AMD EPYC, Intel Xeon).", "r²SCAN relaxation of the stack in our DFT code, 10 runs (367 atoms): 253 to 1,104 s each on 16 vCPUs (AMD EPYC, Intel Xeon)."]}